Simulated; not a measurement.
{"formula": "CaTiIr", "space_group": "P4/nmm", "property": "a calculation that gave no result", "of": {"calculation": "the spins' linear response", "settings": {"transition": "Curie", "functional": "r2SCAN"}}, "method": {"name": "the spins' linear response, for the crystal as relaxed in r²SCAN", "program": "dft"}, "caution": "The crystal's structure or ground state is in some doubt; see the notes after the results.", "structure": {"origin_choice": 2, "cell": {"a": 4.28, "c": 7.248}, "sites": [["Ca", "2c", 0.25, 0.25, 0.3547], ["Ti", "2a", 0.75, 0.25, 0], ["Ir", "2c", 0.25, 0.25, 0.8161]], "relaxed_in": "r²SCAN", "starting_structure": "a calculated one from the Alexandria database"}, "ground_state": {"method": "r²SCAN", "program": "dft", "energy_above_hull_meV_per_atom": 24, "magnetic_order": "ferromagnetic", "kind_of_order_is_decided_in_this_method": false}, "notes_on_the_results": {"notes": ["The calculation in r²SCAN gave no ordering temperature. In this calculation the moments die, so there is nothing to couple.", "The remaining notes are on the crystal's structure and ground state.", "The magnetic order is undecided, since the lowest states are too close to rank with confidence. DFT often gives a metal weak moments that the real one lacks, so this one's may not be real."]}, "run_times": {"this_calculation": ["r²SCAN single point (6 atoms, 128 k-points, spin-polarised, light settings): 16 s on 4 vCPUs (AMD EPYC)."]}}